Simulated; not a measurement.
{"formula": "YPd6O8", "space_group": "Fm-3m", "property": "band gap", "method": {"name": "HSE06, without phonons or spin–orbit coupling", "program": "dft", "known_error": "In our tests HSE06 left no gap in two magnets that are measured to have one of about 1 eV or more."}, "notes": ["The calculation keeps the crystal's symmetry, so it could miss a gap that needs orbitals or charges to order, or atoms to pair.", "The remaining notes are on the crystal's structure and ground state.", "Without a U, r²SCAN can turn an insulating oxide or halide with moments into a metal.", "r²SCAN can give a metal moments that are too large, or that the real one lacks, and can choose the wrong order."], "caution": "The crystal's structure or ground state is in some doubt; see the notes after the results.", "structure": {"cell": {"a": 9.589}, "sites": [["Y", "4a", 0, 0, 0], ["Pd", "24d", 0, 0.25, 0.25], ["O", "32f", 0.1411, 0.1411, 0.1411]], "relaxed_in": "r²SCAN", "starting_structure": "a guess, made by putting other elements into another crystal's structure, and relaxing or resizing it with learned potentials"}, "values": {"band_gap_eV": 0.0}, "ground_state": {"method": "r²SCAN", "program": "dft", "energy_above_hull_meV_per_atom": 12, "band_gap_eV": 0.0, "magnetic_order": "ferromagnetic", "kind_of_order_is_decided_in_this_method": false}, "notes_on_the_results": {"notes": ["The bands touch, cross or nearly do, so any gap is under 0.05 eV.", "The band edges aren't followed once the gap has closed, so how far the bands overlap or have crossed is unknown.", "It isn't counted as a half-metal in HSE06: the majority spin has a gap of 2.62 eV, but the Fermi level lies at or beyond its lower edge.", "The remaining notes are on the crystal's structure and ground state.", "The magnetic order is undecided, since the lowest states are too close to rank with confidence.", "The ground state's Fermi level lies about 0.2 eV below a gap of about 1.3 eV, with 1 hole between them for every 15 atoms."]}, "run_times": {"this_property": ["HSE06 single point with band energies (15 atoms, 4×4×4 k-mesh, bands at 2 k-points, spin-polarised): 88 s on 16 vCPUs (AMD EPYC).", "PBEsol+U single point (15 atoms, 16 k-points, spin-polarised): 7 s on 4 vCPUs (AMD EPYC).", "HSE06 single point (15 atoms, 4×4×4 k-mesh, spin-polarised): 31 s on 16 vCPUs (AMD EPYC).", "Together these used 32 vCPU-minutes."]}}